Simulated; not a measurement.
{"title": "Diffusion of W through θ-TaN, by Ta vacancies", "series": ["Guests in θ-TaN, on the Ta site", "W in conducting nitrides, on a metal's site"], "method": "Plane-wave PAW DFT in our DFT code, in a neutral periodic cell of the ideal crystal, of fixed size, at 0 K, with no zero-point energy or spin–orbit coupling. The learned potential PET-OMat-S 1.0 proposed starting structures, and gives none of the values. r²SCAN relaxed them with quicker settings: a 2×2×2 k-mesh, a smearing of 0.2 eV, coarser grids, larger cores for a host's late metals, and plane waves that fade out around 390 eV. r²SCAN's energies are single points at those structures, on a 6×6×6 mesh (interpolated from a coarser one) with that cutoff at 510 eV and a search for lower electronic and magnetic states, and are extrapolated from a smearing of 0.1 eV to none. PBEsol, RPBE and optB86b-vdW gave single points on the coarse mesh, with spin only where r²SCAN has moments and with those structures stretched to each one's own lattice, and take r²SCAN's correction for the mesh. HSE06 did likewise at r²SCAN's lattice, for r²SCAN's lowest form and highest saddle alone, though a hybrid on so coarse a mesh is unreliable in a conductor. Tantalum has 13 valence electrons.", "search": "The potential found 10 forms and tried 45 paths between them. r²SCAN then made 13 relaxations, screened the saddles that could matter by single points, and made 6 climbing-image elastic bands, from bent starts. No saddle's vibrations were calculated. The search allows one vacancy, within 5.2 Å of the guest, and at most one host atom on a wrong site, so it leaves out clusters of vacancies. This is diffusion through the perfect lattice, while in a real film grain boundaries are often much faster.", "definitions": "The migration barrier is the highest saddle of the lowest path found on which the guest can travel without end, over the defect's lowest form. The pair has to travel as a whole, so the vacancy must also get round the guest, or leave it and come back. A binding energy is positive where the two attract. The activation energies are the highest saddle over the lone guest on its site, with and without the cost of making the vacancy, and hold at low temperature while few guests are paired. But where a vacancy costs less than the binding energy, most guests on these sites are paired in equilibrium, so the one with equilibrium vacancies counts from the pair, and equals the migration barrier. Clusters aren't allowed for. A guest that prefers another sort of site has to pay that difference too. A removed host atom goes to a reservoir at either of two limits. Each is where the host meets that pure element (body-centred cubic Ta; N₂ gas) or, if that comes first, where the other element's vacancies cost nothing. Each method has its own limits, which are named as in r²SCAN. These are outer bounds, which ignore antisites, the host's other compounds and any that the guest would form. A relaxation volume is by how much the defect would swell the crystal at a fixed shape (which the bulk modulus also assumes), and directions are on the conventional cell's three axes.", "known_errors": "Against measurements, the main method's activation energies with equilibrium vacancies, taken at a pure element's chemical potential or midway between the two and not at these records' narrower limits, were 51% off on average (2.25 eV, and at worst 101% too high, for Mo in MoSi₂) for 10 cases in TiC, ZrC, NbC, NiAl, MoSi₂, TiSi₂, CoSi₂ and TiN, and 9 were too high. That misses our mark for the values. The other functionals erred alike. The cell's size and the search's limits explain a part. The rest, which wasn't tested, is probably that real samples are off stoichiometry, and diffuse by clusters of defects or along boundaries. So diffusion in a real film may be many decades faster. The barrier wasn't checked apart from the other terms. In tests, a final mesh 1.6 times as dense moved 9 barriers by 0.01 eV on average (0.4% of their size, and 0.03 eV at most), and 21 vacancies' formation energies by 0.03 eV on average (1.4% of their size, and 0.13 eV at most). Cells of twice the size moved 14 barriers by 0.09 eV on average (3.0% of their size, and 0.39 eV at most), and 12 vacancies' formation energies by 0.07 eV on average (2.3% of their size, and 0.29 eV at most). VASP in our DFT code's place moved 7 barriers by 0.01 eV on average (0.3% of their size, and 0.02 eV at most), and 4 vacancies' formation energies by 0.01 eV on average (0.3% of their size, and 0.02 eV at most). The search can miss a lower path or form. Of 53 routes that a test searched again, twice as hard and with other potentials, 4 ended with a saddle or a resting form over 0.1 eV lower, and 2 with one that much higher, by up to 23% of the barrier. Binding energies are less sure in proportion. The denser mesh moved 7 of them by 0.03 eV on average (9% of their size, and 0.06 eV at most), and the larger cells moved 10 by 0.04 eV (10%, and 0.14 eV at most).", "host": {"name": "θ-TaN", "structure": "WC type", "space_group": "P-6m2 (187)", "r²SCAN lattice constants, Å": [2.936, 2.936, 2.885], "r²SCAN bulk modulus, GPa": 357, "supercell": "128 sites, at least 11.54 Å from their images", "formation energy, eV per atom": {"r²SCAN": -1.33, "PBEsol": -1.33, "RPBE": -0.94, "optB86b-vdW": -1.33}, "r²SCAN mean Bader charges, e": {"Ta": 1.66, "N": -1.66}, "r²SCAN chemical potentials, in eV from the pure elements'": {"Ta-rich": {"Ta": 0.0, "N": -2.65}, "N-rich": {"Ta": -2.65, "N": 0.0}}}, "values": {"migration barrier, eV": {"r²SCAN": 3.88, "PBEsol": 3.87, "RPBE": 3.67, "optB86b-vdW": 3.8, "HSE06": 4.01}, "vacancy's formation energy, eV": {"against pure Ta": {"r²SCAN": 3.66, "PBEsol": 3.68, "RPBE": 3.01, "optB86b-vdW": 3.66}, "Ta-rich": {"r²SCAN": 3.66, "PBEsol": 3.68, "RPBE": 3.01, "optB86b-vdW": 3.66}, "N-rich": {"r²SCAN": 1.0, "PBEsol": 1.01, "RPBE": 1.12, "optB86b-vdW": 0.99}}, "activation energy with equilibrium vacancies, eV": {"Ta-rich": {"r²SCAN": 7.24, "PBEsol": 7.34, "RPBE": 6.44, "optB86b-vdW": 7.24}, "N-rich": {"r²SCAN": 4.58, "PBEsol": 4.67, "RPBE": 4.55, "optB86b-vdW": 4.57}}, "binding energy of the lowest pair, eV": {"r²SCAN": 0.3, "PBEsol": 0.21, "RPBE": 0.23, "optB86b-vdW": 0.23}, "activation energy at a fixed concentration of vacancies, eV": {"r²SCAN": 3.58, "PBEsol": 3.66, "RPBE": 3.43, "optB86b-vdW": 3.58}, "r²SCAN binding energy of a pair 5.09 Å apart, partly with the quicker settings, eV": 0.19, "the path's highest hop that moves the guest": {"in which": "the guest moves 1.36 Å", "its top over the lowest pair, eV": {"r²SCAN": 2.19, "PBEsol": 1.95, "RPBE": 1.82, "optB86b-vdW": 1.95}}, "directions": "That barrier is for travel along [0 0 1] or any equivalent. A vacancy that goes further than 5.2 Å from the guest wasn't tried, and might open more directions at that barrier.", "migration barrier in all three dimensions (an upper bound), eV": {"r²SCAN": 4.19, "PBEsol": 4.19, "RPBE": 3.84, "optB86b-vdW": 4.07}, "agreement": "r²SCAN, PBEsol, RPBE and optB86b-vdW put the migration barrier from 3.67 to 3.88 eV, a spread of 5% of r²SCAN's value."}, "rates": {"about": "Each is log₁₀ of a rate in s⁻¹, as ν exp(−E/kT) with that functional's energy. ν is 3.6 THz, the frequency in a sine-shaped well of the limiting hop's r²SCAN height, length and mass. That leaves out the entropy and the number of equivalent hops, which can add two or more decades, and an error of 0.1 eV is 0.75 decades at 400 °C.", "one pair's passages over the highest saddle": {"100 °C": {"r²SCAN": -39.9, "PBEsol": -39.7, "RPBE": -37.0, "optB86b-vdW": -38.8}, "400 °C": {"r²SCAN": -16.5, "PBEsol": -16.4, "RPBE": -14.9, "optB86b-vdW": -15.9}, "800 °C": {"r²SCAN": -5.7, "PBEsol": -5.6, "RPBE": -4.7, "optB86b-vdW": -5.3}}}, "the lowest form, in r²SCAN": {"form": "The guest is on a site of Ta, 0.01 Å from its centre. Empty site: Ta (4.1 Å from the guest).", "guest's nearest atoms' distances, Å": {"N": [2.13, 2.2, 2.2, 2.21, 2.22, 2.22]}, "guest's Bader charge, e": 1.34, "guest's Bader volume, Å³": 12.5, "guest's moment, μB": 0.0, "relaxation volume, Å³": -5.7, "atoms around the guest (x y z from it, Å)": "N 1.44 -0.77 -1.38; N 1.45 -0.87 1.41; N -0.01 1.68 1.43; N -0.02 1.68 -1.43; N -1.47 -0.85 1.43; N -1.46 -0.86 -1.43; Ta 0.03 -0.03 -2.88; Ta -0.01 -0.01 2.88; Ta 2.91 -0.01 0.00; Ta 1.45 2.54 0.00; Ta -1.47 2.53 0.00; Ta 1.46 -2.54 -0.12; Ta -2.94 -0.01 0.00; Ta -1.48 -2.56 0.00"}, "the highest saddle, in r²SCAN": {"on a hop in which": "an atom of Ta moves 2.86 Å", "that atom's nearest atoms' distances, Å": {"N": [1.97, 1.98, 2.48, 2.51, 2.54, 2.55], "Ta": [2.54]}, "guest's nearest atoms' distances, Å": {"N": [2.12, 2.17, 2.21, 2.23, 2.23, 2.23]}, "guest's Bader charge, e": 1.39, "guest's Bader volume, Å³": 12.7, "guest's moment, μB": 0.01, "relaxation volume, Å³": -2.5, "atoms around the guest (x y z from it, Å)": "N 1.52 -0.80 -1.24; N -0.01 1.72 -1.33; N -0.01 1.66 1.45; N -1.46 -0.92 -1.41; N -1.46 -0.86 1.45; N 1.46 -0.87 1.45; Ta 1.45 2.52 0.03; Ta 0.00 -0.02 2.91; Ta -1.46 2.52 0.03; Ta -2.93 -0.04 0.02; Ta 2.94 -0.01 0.05; Ta 1.48 -2.56 -0.03; Ta -1.48 -2.56 0.02; Ta 0.54 -1.35 -2.87"}, "path": {"about": "Energies here are r²SCAN's with the quicker settings, over form A, which is the lowest with the final ones. These hops can be repeated without end, and each round advances the guest by 2.88 Å along [0 0 1] on average.", "forms": {"A": {"energy, eV": 0.0, "form": "The guest is on a site of Ta, 0.01 Å from its centre. Empty site: Ta (4.1 Å from the guest)."}, "B": {"energy, eV": 0.1, "form": "The guest is on a site of Ta, 0.08 Å from its centre. Empty site: Ta (2.8 Å from the guest)."}, "C": {"energy, eV": 1.19, "form": "The guest lies off the sites, 1.44 Å from the nearest. Empty sites: Ta (1.4 Å from the guest), Ta (1.4 Å from the guest)."}, "D": {"energy, eV": 1.88, "form": "The guest is on a site of Ta, 0.02 Å from its centre. Empty or shared sites: Ta (2.9 Å from the guest), Ta (4.1 Å from the guest). An atom of Ta (3.3 Å from the guest) lies off the sites, 1.96 Å from an atom of N."}, "E": {"energy, eV": 0.12, "form": "The guest is on a site of Ta, 0.01 Å from its centre. Empty site: Ta (2.9 Å from the guest)."}}, "hops": [{"from": "A", "to": "B", "in which": "an atom of Ta moves 2.86 Å", "top, eV": 3.89}, {"from": "B", "to": "C", "in which": "the guest moves 1.36 Å", "top, eV": 2.21}, {"from": "C", "to": "B", "in which": "the guest moves 1.36 Å", "top, eV": 2.21}, {"from": "B", "to": "A", "in which": "an atom of Ta moves 2.86 Å", "top, eV": 3.89}, {"from": "A", "to": "D", "in which": "an atom of Ta moves 1.33 Å", "top, eV": 2.07}, {"from": "D", "to": "E", "in which": "an atom of Ta moves 1.3 Å", "top, eV": 2.04}, {"from": "E", "to": "D", "in which": "an atom of Ta moves 1.3 Å", "top, eV": 2.04}, {"from": "D", "to": "A", "in which": "an atom of Ta moves 1.33 Å", "top, eV": 2.07}]}, "run_times": ["r²SCAN relaxation of the perfect supercell, in our DFT code (128 atoms): 56 s on 16 vCPUs (AMD EPYC).", "r²SCAN single points at the full cutoff, on the fine mesh with a search for lower electronic states, and on the coarse mesh, in our DFT code, 8 runs (127 to 128 atoms): 532 to 2,796 s each on 16 vCPUs (AMD EPYC).", "single points in PBEsol, RPBE, optB86b-vdW, in our DFT code, 4 runs (127 to 128 atoms): 117 to 7,664 s each on 8 vCPUs (AMD EPYC).", "relaxations of a reference crystal or molecule in each functional, in our DFT code, 8 runs (1 to 2 atoms): 5 to 23 s each on 8 vCPUs (AMD EPYC).", "a search for forms and paths with the learned potential PET-OMat-S 1.0, which only proposes structures (127 atoms): 888 s on 8 vCPUs (AMD EPYC).", "a stretch of the search for the lowest path, which is many r²SCAN relaxations and elastic bands, in our DFT code, 5 runs (127 atoms): 2 to 6,138 s each on 16 vCPUs (AMD EPYC, Intel Xeon).", "single points in HSE06, in our DFT code (127 atoms): 163 s on one H100.", "a search for single sites' forms with the learned potential PET-OMat-S 1.0, which only proposes structures, 2 runs (127 to 128 atoms): 42 to 508 s each on 4 vCPUs (AMD EPYC).", "r²SCAN relaxations of one site, in our DFT code, 2 runs (127 to 128 atoms): 99 to 199 s each on 8 vCPUs (AMD EPYC)."]}